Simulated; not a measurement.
{"formula": "BiZnCoO5", "space_group": "P2_1/c", "property": "effective masses", "method": {"name": "r²SCAN+U without spin–orbit coupling or phonons, as the bare bands' conductivity masses, averaged over each edge's carriers at 300 K", "program": "The DFT code and BoltzTraP2 26.3.1"}, "notes": ["A carrier's mass is the harmonic mean over directions.", "The distance to the next band is the least at one k-point, among the states within 0.1 eV of the edge.", "Spin–orbit coupling on its heavy atoms can change the masses markedly.", "The moments are held in their order, which a real crystal may have lost at 300 K. Another order, even of nearly the same energy, can halve or double a heavy mass.", "These masses can depend strongly on the U, and with the same U two codes differed by a quarter in one of our tests. Real carriers in such a crystal may hop as small polarons, which are left out.", "Coordinates of k are in the reciprocal axes of the conventional cell.", "The remaining notes are on the crystal's structure and ground state.", "In our tests on oxides, the gap in r²SCAN with a U missed measured ones by 0.5 eV on average, and was about as often too wide as too narrow.", "r²SCAN+U can choose the wrong magnetic order, or give one to a crystal that really has none."], "caution": "Some of these results are doubtful; see the notes after them.", "structure": {"cell": {"a": 5.097, "b": 10.492, "c": 8.359, "beta": 102.65}, "sites": [["Bi", "4e", 0.0368, 0.0997, 0.1574], ["Zn", "4e", 0.4824, 0.1329, 0.8517], ["Co", "4e", 0.1045, 0.6181, 0.9249], ["O", "4e", 0.113, 0.5597, 0.1326], ["O", "4e", 0.2018, 0.2177, 0.6908], ["O", "4e", 0.2244, 0.0484, 0.9628], ["O", "4e", 0.2755, 0.7188, 0.4692], ["O", "4e", 0.2996, 0.5454, 0.7825]], "relaxed_in": "r²SCAN+U (U = 2.3 eV on Co)", "starting_structure": "a calculated one from the Materials Project"}, "values": {"electron_mass_mₑ": 0.47, "electron_masses_by_direction_mₑ": {"along b": 0.37, "at 23° from [101]": 0.45, "at 5° from [10−1]": 0.7}, "electron_density_of_states_mass_mₑ": 0.46, "effective_density_of_conduction_states_at_300_K_per_cm3": 7.8e+18, "conduction_bottom_at": "Γ", "distance_to_the_next_conduction_band_of_its_spin_eV": 0.74, "hole_mass_mₑ": 9.4, "hole_masses_by_direction_mₑ": {"along b": 5.7, "along c": 8.2, "normal to the bc plane": 45}, "hole_density_of_states_mass_mₑ": 13, "effective_density_of_valence_states_at_300_K_per_cm3": 1.1e+21, "valence_top_at": "near k = (0.33, 0.5, −0.23)", "distance_to_the_next_valence_band_of_its_spin_eV": 0.0}, "ground_state": {"method": "r²SCAN+U", "program": "dft", "energy_above_hull_meV_per_atom": 152, "magnetic_order": "antiferromagnetic", "kind_of_order_is_decided_in_this_method": false}, "notes_on_the_results": {"notes": ["The gap of these bands, 0.89 eV, is well under HSE06's, 1.88, but HSE06 can overstate the gaps of such compounds, so either may be the nearer.", "The remaining notes are on the crystal's structure and ground state.", "The crystal's relaxation moved far from the starting structure."], "on_the_method": {"known_error": "We have no test on magnets or on bands as narrow as its holes', whose masses depend strongly on the functional and the U, and whose real carriers often hop as small polarons."}}, "run_times": {"this_property": ["r²SCAN+U single point with band energies, 7 runs (32 atoms, 108 k-points, spin-polarised): from 45 s (bands at 1 k-point) to 11 min (bands at 320 k-points) on 16 vCPUs, summing to 40 min.", "BoltzTraP2, band interpolation and Boltzmann transport (32 atoms, 10 bands, 638 irreducible k-points): 21 s on 4 vCPUs (AMD EPYC).", "Together these used 11 vCPU-hours."]}}